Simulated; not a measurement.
{"film": "Al3Ti", "face": "Al₃Ti(110)", "precursor": "Ti(CH3)Cl3", "co_reactants": ["AlCl3", "H2"], "about": "A calculated cycle of thermal atomic layer deposition (ALD), in growth on one face of the film itself, so it says nothing of nucleation on another material. Its values are calculated, and use a measurement only where they say so. The precursor and the process may never have been tried, and volatility wasn't calculated. * marks an adsorbed species, (g) a gas and (s) a solid. Formulas show which atoms are joined, and no multiple bonds.", "caveat": "In rev-vdW-DF2's tests of this slab with Cl, CO and an adatom, a finer k-mesh than the energies' moved an energy of adsorption by up to 0.03 eV (1.9%), a wider cell (where the site was the same) by 0.007 eV (0.5%), and more held layers by 0.07 eV (4.5%), where the percentages are of those energies' mean size.", "series": ["Thermal ALD on Al₃Ti(110) with AlCl3 and then H2, in which the metal's precursor changes", "Thermal ALD on Al₃Ti(110) from Ti(CH3)Cl3, in which the co-reactant changes", "Thermal ALD from Ti(CH3)Cl3 and AlCl3 and then H2, in which the film or its face changes"], "conditions": "Single AlCl3 units are in equilibrium with larger molecules, which are taken to land as such units with no barrier.", "method": {"slab": "The slab was cut from the crystal at rev-vdW-DF2's lattice (a = 3.833, c = 8.610 Å), and is 8.1 Å thick, with its lowest 57% of atoms held and Al outermost. In rev-vdW-DF2 it had the lowest surface energy of 23 endings of 9 low-index faces that aren't polar, each in its smallest cell, at chemical potentials midway between those of the film's equilibria with its two neighbouring solids.", "dft": "Plane-wave PAW DFT in our DFT code. Each adsorbed fragment and each step was calculated alone on a slab about 11 to 14 Å wide. Learned potentials proposed poses and paths, and rev-vdW-DF2 gave the structures and the adsorbates' harmonic vibrations. r²SCAN+rVV10, optB88-vdW and RPBE are single points on those. optB88-vdW is close kin to rev-vdW-DF2, so their agreement shows little. RPBE has no dispersion, and can leave a molecule unbound on those structures, which acts as a false barrier to its landing, so its kinetics means little for bulky precursors.", "network": "The steps were listed by rule: the loss of each ligand, the scissions of small fragments, chosen transfers of H and of ligands, and the ways to volatile products. A step outside that list may be faster. A metal complex or silane that any of our cycles doses is taken only in the pose in which it lands, even where a step makes it on the face. Some have a form that is lower by 0.2 to about 2 eV, so such a step can be far too slow. No step here joins C* to C2*, which can matter. The co-reactant by itself runs on all this cycle's steps, which depend on the precursor's ligands, so its own deposit, and whether growth counts as self-limited, can differ greatly between cycles on one face.", "rates": "Harmonic transition-state theory, on the adsorbates' own modes less a saddle's lowest, with those under 50 cm⁻¹ raised to that, and ideal gases with their full entropy. There's no tunnelling, and equivalent paths count once. Diffusion and a molecule's landing in its adsorbed state are assumed to have no barrier. An atom joins or leaves a solid, with no barrier, as a bare adatom. On a flat face a lone one usually lies well above the solid, so the last ligand may leave more easily at a real step or island. A metal atom can also do so with one of the face's O, as at a kink, and in a further run with one halogen. Either can give etching, which may or may not be real. Where DFT's layers of a compound film's own elements, or of Al or Zn, gather into islands, atoms also pass straight between those and the solids, which can speed etching as well as growth, though a step's values are a lone adatom's. Other atoms first have to leave theirs.", "simulation": "Our own mean-field rate equations, with 15 sites a nm² and nothing fitted to measurements, ran from the clean face for up to 100 cycles. Residues can go on building up for thousands, so even a growth that isn't marked as still changing may later fall, or stop. By-products never return, one with a metal, Si or B but no C or H leaves no faster than its vapour pressure in that functional allows (where it isn't also a reactant, and the calculated solids and 100 Pa of O2 can make it up; RPBE's is often many powers of ten above the others', and can give false etching), and the face keeps its structure. In a cycle, residues stay on top and block the face, and a solid that their chemical potentials favour is only noted. The precursor was also run by itself, on the steps that all its cycles on this face share, and once more with its metal's carbides, nitrides, oxides and phosphides free to grow and one atomic layer of the film within reach. Any carbon of its own can also become graphite, with no barrier, in a third such run, and in no other. In those three its own O, and its N except on a nitride, are crowded as its other fragments are. No other solid has a surface of its own, so the model can miss the growth of an oxide that ends a real window. The cycles ended sooner only where they repeated exactly, or were very slow to integrate. Any others are marked as still changing if their deposit varied by over 5% plus 0.005 atoms a nm² in the last 30, unless they swing. A swing's mean can depend on the time steps. The metal and each calculated compound of the film's two elements can grow, with no barrier to nucleation or to mixing, though a bare metal atom reaches a compound only through its pure solid, and one atomic layer of the earlier film can react in each cycle, or in the whole of a reactant's run by itself. Many windows rest on that depth. Bare foreign adatoms that are under 1e-20 a site name no solid, unless the face also holds islands of them, or bare carbon chains.", "crowding": "A fragment's binding weakens as in DFT's layers of it, or of one with the same two or more atoms other than H, and steeply beyond the densest, which a small cell can make too sharp for a large ligand. Any other, and NH3, is raised by the layer's spreading pressure times its van der Waals footprint, and if it's volatile by at most its binding. Any attraction in DFT's layers is left out, unless single atoms gather into islands. A gas with a calculated vapour pressure counts as volatile above 1e-4 Pa, a sharp switch that can itself start or stop the growth. Only this cycle's own layers lend their curves, so another cycle on this face may crowd the same fragment differently. A molecule that may lie on top of the layer takes almost no room, so one that evaporates slowly can pile up past a layer. A metal complex's saddle is raised as its reactants are, and any other by the mean of its two sides. There are no hydrogen bonds between unlike species, so NH3 and H2O are hindered too much. In 5678 of our rev-vdW-DF2 calculations of a fragment or a saddle in a layer of another, made after this rule was chosen, the mean rise was 0.52 eV, and 0.80 eV by this rule, whose mean error was 0.50 eV (77% of the rises' mean size). 40% of those layers were of O, CO, Cl or F, and 75% on pure metals. A full layer can jam, since a step's products need their whole size in it, which can give a false lack of growth. Growth can be very sensitive to those sizes: making one residue 7% smaller cut one cycle's a hundredfold, and giving fragments that differ only in H their own sizes, in place of one, moved some onsets by over 200 K, in several functionals alike. The model also assumes that H crowds only H, that bare metal atoms crowd only each other, that a co-reactant's own O, N, halogen, Si, B, Al or Zn species crowd only each other (but for O beside a halide or oxide precursor), and that all the rest crowd each other. In DFT's layers those groups do crowd each other. The assumption stands in for a real layer's defects and for reactions on top of it, so the groups' amounts can add up to more than a real face holds. One further run has a single group."}, "checks_against_measurements": ["This model missed our pass mark against published processes (70% of each outcome right, and temperatures within 50 K, better than guessing their median and 75% in order). So did an earlier version, whose cases guided its changes. It ran at its own doses, on flat faces, and is fitted to no case, but wasn't built blind to any. Growth counted, self-limited or not, at any temperature that the paper tried, unless one foreign solid stayed favoured. The figures are rev-vdW-DF2's. Its new cases are too few for a pass. Of 6 processes that grew the metal, it grew it in 3, but all of those are just old cases with one more dose. In 6 that grew an oxide or a nitride, it grew no metal, but nothing else either. For 7 precursors, its temperatures of decomposition were a mean 219 K from the published ones (42% of the absolute temperature; +162 K with its sign), or 120 K (23%; +40 K) if their carbon can become graphite, against 85 K for guessing their median. Many of the published ones are only upper bounds, and one is disputed. On the old cases, which are no test of the changes, it grew the metal in 19 of the 24 that did (RPBE in 4, and rev-vdW-DF2 in 2 if every adsorbate crowds every other), and wrongly in 3 of the 11 that didn't. It was off by 78 K (16%; +58 K) in 18 lowest reported temperatures of growth, against 47 K for guessing, and by 267 K (50%; +255 K) in 8 of decomposition, or 126 K (24%; +37 K) with graphite, against 86 K. Temperatures outside 50 to 650 °C count as those ends, and without graphite 9 of the 15 precursors didn't decompose below 650 °C. Most of the processes that grew the metal burn the ligands of Ru, Rh or Ir, and none confirms the model's growth from a chloride, or of a silicide or an aluminide.", "Against the tabulated enthalpies of 26 whole reactions of 12 precursors (halides, carbonyls and RuO₄), for each molecule of precursor, the mean absolute error was 1.57 eV (47% of the mean size) in rev-vdW-DF2, 1.59 (47%) in r²SCAN+rVV10, 1.94 (57%) in optB88-vdW and 1.76 (52%) in RPBE. Every one was too far uphill in every method, so the methods' spread doesn't show this error. VASP repeated three of them in all but RPBE, and was a further 0.05 to 0.36 eV uphill (2% to 13% of the error). In rev-vdW-DF2, 93 differences between them of over 0.3 eV (5.1 on average) were 15% off, and 95% had the right sign. So rev-vdW-DF2 missed our pass mark (0.5 eV and 15%). For 3 that burn two precursors' ligands, the mean absolute error was 5.53 eV (8.9% of the mean size) in rev-vdW-DF2, 4.46 (7.1%) in r²SCAN+rVV10, 5.67 (9.1%) in optB88-vdW and 4.88 (7.8%) in RPBE. So rev-vdW-DF2 missed our pass mark (the same).", "Against 15 barriers of small molecules on Ru, Rh, Ir and NiAl, derived from measurements (three are those of functionals that match molecular beams, one of them RPBE), the mean absolute error was 0.41 eV (46% of the mean size) in rev-vdW-DF2, 0.50 (55%) in r²SCAN+rVV10, 0.35 (39%) in optB88-vdW and 0.16 (18%) in RPBE. On average rev-vdW-DF2 put the 7 from the gas 0.56 eV (77%) too low, the 5 splittings on the surface 0.29 eV (31%) too low and the 3 recombinations 0.28 eV (22%) too high. In rev-vdW-DF2, 29 differences between them of over 0.2 eV (0.87 on average) were 58% off, and 86% had the right sign. So rev-vdW-DF2 missed our pass mark (0.2 eV and 25%, with differences under 50% off and 85% right in sign). RPBE met it. Trends between faces are barely tested. No measured case had a halogen, a precursor or a large ligand, or was on Mo or a silicide.", "Against 9 binding energies of H, O and small molecules on Ru, Rh and Ir, derived from measurements, the mean absolute error was 0.33 eV (29% of the mean size) in rev-vdW-DF2, 0.49 (43%) in r²SCAN+rVV10, 0.33 (29%) in optB88-vdW and 0.29 (25%) in RPBE. In rev-vdW-DF2, all of them were too strong. RPBE's error is mostly that of NH₃ and two alkanes, which it binds too weakly or not at all. So rev-vdW-DF2 missed our pass mark (0.2 eV and 25%, with differences under 50% off and 85% right in sign). Trends between faces are barely tested. No measured case had a halogen, a precursor or a large ligand, or was on Mo or a compound."], "this_network": {"fragments": 48, "steps": {"with a saddle": 75, "with no saddle on their lowest proposed path": 1, "dropped, since a fragment of theirs falls apart by itself": 1}, "layers": 11}, "how_steps_are_given": "All are for the bare face, and count from reactants that lie apart, so crowding changes them. A rate is the constant times each reactant's coverage, and a landing's is for one site at its dose's pressure. The lists of fastest steps rank only scissions, chosen transfers and desorption, and not additions or most other reverse steps, which may be faster.", "cycle": {"simulation": "rev-vdW-DF2's at 175 °C", "outcome": "unlimited growth, off the film's composition, with solid TiC favoured", "its last cycle's balance for each Ti atom, to two figures, without traces but with side reactions, which an endless supply of gas can make huge": "23 Ti(CH3)Cl3(g) + 8.2 [AlCl3]2(g) + 0.088 AlCl3(g) → 0.2 TiAl2(s) + 0.8 TiAl(s) + 22 TiCl4(g) + 14 Al(CH3)Cl2(g) + 1.3 AlHCl2(g) + 0.25 C2H4(g) + 3.9 C2H2(g) + 7 H2(g) + 0.66 CH4(g)", "route": "One closed route along that cycle's net flows, for one unit of TiAl. Others run beside it, so its net reaction needn't be the balance. On balance this route takes up no H2.", "net": {"reaction": "7 Ti(CH3)Cl3(g) + 1/2 [AlCl3]2(g) → TiAl(s) + 6 TiCl4(g) + 7/2 C2H2(g) + 7 H2(g)", "electronic energy, and free energy at 200, 300 and 400 °C with each gas at 1 bar, in eV": {"rev-vdW-DF2": [10.29, 4.31, 3.33, 2.34], "r²SCAN+rVV10": [11.93, 5.95, 4.97, 3.98], "optB88-vdW": [10.43, 4.45, 3.47, 2.48], "RPBE": [10.17, 4.19, 3.21, 2.22]}, "by_other_methods": {"about": "Enthalpy at 298 K, partly from measurement. The gases and the solid's free atoms are in each method, in Gaussians, with rev-vdW-DF2's vibrations. It has no spin–orbit coupling, whose lowering of a heavy atom would put deposition further downhill. No rate or simulation uses it. Against the tabulated enthalpies of 12 reductions of gaseous halides and oxides by H₂, the mean absolute error was 0.46 eV (20% of the mean size) in ωB97M-V, 0.55 (23%) in ωB97M(2) and 0.35 (15%) in CCSD(T). So ωB97M-V missed our pass mark (0.5 eV and 15%). On the 26 reactions by which the slabs' methods were checked, the mean absolute error was 0.72 eV (21% of the mean size) in ωB97M-V, 0.85 (25%) in ωB97M(2) and 0.32 (9.4%) in CCSD(T). On the 3 that burn ligands, the mean absolute error was 1.68 eV (2.7% of the mean size) in ωB97M-V, 1.68 (2.7%) in ωB97M(2) and 0.32 (2.1%) in CCSD(T) (on the 1 that gave a value). No scored case had Rh or Ir.", "enthalpy_at_25_°C_eV": {"CCSD(T)": 9.65, "ωB97M-V": 10.08, "ωB97M(2)": 9.33}}}, "doses": [{"dose": "Ti(CH3)Cl3", "sum": "7 Ti(CH3)Cl3(g) + AlCl3* → TiAl(s) + 6 TiCl4(g) + 7/2 C2H2(g) + 7 H2(g)", "steps": [{"step": "Ti(CH3)Cl3(g) → Ti(CH3)Cl3*", "times": "7", "rev-vdW-DF2": [-2.25, 0.0, 3.8, 3.8, 3.7], "r²SCAN+rVV10": [-2.34, 0.0, 3.8, 3.8, 3.7], "optB88-vdW": [-2.25, 0.0, 3.8, 3.8, 3.7], "RPBE": [-0.92, 0.0, 3.8, 3.8, 3.7]}, {"step": "Ti(CH3)Cl3* → Ti(CH3)Cl2* + Cl*", "rev-vdW-DF2": [0.4, 0.56, 7.7, 8.7, 9.5], "r²SCAN+rVV10": [0.3, 0.62, 7.0, 8.2, 9.0], "optB88-vdW": [0.39, 0.54, 7.9, 8.9, 9.6], "RPBE": [0.23, 0.4, 9.4, 10.2, 10.7], "bonds_at_the_saddle": "Ti–Cl 4.32 Å", "log10_prefactor": 13.7}, {"step": "Ti(CH3)Cl3* → TiCl3* + CH3*", "times": "6", "rev-vdW-DF2": [0.39, 0.63, 7.5, 8.7, 9.5], "r²SCAN+rVV10": [0.35, 0.59, 7.9, 9.0, 9.8], "optB88-vdW": [0.35, 0.64, 7.5, 8.6, 9.5], "RPBE": [0.13, 0.53, 8.7, 9.6, 10.3], "bonds_at_the_saddle": "Ti–C 3.61 Å", "log10_prefactor": 14.2}, {"step": "Ti(CH3)Cl2* → Ti(CH3)Cl* + Cl*", "note": "Its lowest proposed path had no saddle. Any further barrier is the height of a pose on that path over the lowest one.", "rev-vdW-DF2": [0.36, 0.39, 9.8, 10.6, 11.1], "r²SCAN+rVV10": [0.5, 0.5, 8.4, 9.3, 10.0], "optB88-vdW": [0.37, 0.39, 9.7, 10.5, 11.0], "RPBE": [0.28, 0.33, 10.4, 11.1, 11.6], "log10_prefactor": 14.0}, {"step": "AlCl3* → AlCl2* + Cl*", "rev-vdW-DF2": [0.2, 0.24, 10.2, 10.7, 11.0], "r²SCAN+rVV10": [0.23, 0.29, 9.7, 10.3, 10.6], "optB88-vdW": [0.22, 0.26, 10.1, 10.6, 10.9], "RPBE": [0.14, 0.25, 10.2, 10.6, 11.0], "bonds_at_the_saddle": "Al–Cl 3.10 Å", "log10_prefactor": 12.8}, {"step": "Ti(CH3)Cl* → Ti(CH3)* + Cl*", "rev-vdW-DF2": [0.88, 1.0, 3.1, 4.5], "r²SCAN+rVV10": [0.77, 1.02, 2.1, 4.0, 5.3], "optB88-vdW": [0.87, 1.0, 3.0, 4.5], "RPBE": [0.8, 1.01, 2.1, 4.0, 5.3], "bonds_at_the_saddle": "Ti–Cl 3.29 Å", "log10_prefactor": 12.9}, {"step": "Ti(CH3)* → Ti(CH2)* + H*", "rev-vdW-DF2": [0.15, 0.76, 5.8, 7.0, 7.8], "r²SCAN+rVV10": [0.23, 1.03, 2.9, 4.6, 5.8], "optB88-vdW": [0.16, 0.79, 5.4, 6.7, 7.6], "RPBE": [0.35, 0.86, 4.8, 6.1, 7.1], "bonds_at_the_saddle": "C–H 1.67 Å", "log10_prefactor": 13.7}, {"step": "Ti(CH2)* → Ti* + CH2*", "rev-vdW-DF2": [0.6, 0.74, 5.2, 6.6, 7.5], "r²SCAN+rVV10": [0.57, 0.72, 5.5, 6.8, 7.7], "optB88-vdW": [0.56, 0.69, 5.7, 7.0, 7.9], "RPBE": [0.61, 0.73, 5.3, 6.7, 7.6], "bonds_at_the_saddle": "Ti–C 4.17 Å", "log10_prefactor": 13.1}, {"step": "Ti* → Ti(s)", "reaction_energy_eV": {"rev-vdW-DF2": -0.8, "r²SCAN+rVV10": -0.58, "optB88-vdW": -0.79, "RPBE": -0.67}}, {"step": "AlCl2* + CH3* → Al(CH3)Cl2*", "rev-vdW-DF2": [-0.38, 0.0, 11.7, 11.7, 11.6], "r²SCAN+rVV10": [-0.44, 0.0, 12.4, 12.2, 12.1], "optB88-vdW": [-0.38, 0.0, 11.6, 11.6, 11.5], "RPBE": [-0.28, 0.09, 10.4, 10.6, 10.7], "bonds_at_the_saddle": "Al–C 2.65 Å", "log10_prefactor": 11.7}, {"step": "Al(CH3)Cl2* → Al(CH3)Cl* + Cl*", "rev-vdW-DF2": [0.22, 0.23, 10.4, 10.8, 11.1], "r²SCAN+rVV10": [0.23, 0.26, 10.1, 10.5, 10.9], "optB88-vdW": [0.23, 0.23, 10.3, 10.7, 11.1], "RPBE": [0.14, 0.21, 10.5, 10.9, 11.2], "bonds_at_the_saddle": "Al–Cl 3.28 Å", "log10_prefactor": 12.8}, {"step": "Al(CH3)Cl* → Al(CH3)* + Cl*", "rev-vdW-DF2": [0.25, 0.25, 10.4, 10.8, 11.1], "r²SCAN+rVV10": [0.26, 0.26, 10.1, 10.5, 10.9], "optB88-vdW": [0.27, 0.27, 10.3, 10.8, 11.1], "RPBE": [0.19, 0.21, 10.6, 10.9, 11.2], "bonds_at_the_saddle": "Al–Cl 3.30 Å", "log10_prefactor": 13.0}, {"step": "TiCl3* + Cl* → TiCl4*", "times": "6", "rev-vdW-DF2": [-0.41, 0.15, 10.8, 11.0, 11.2], "r²SCAN+rVV10": [-0.31, 0.2, 10.3, 10.7, 10.9], "optB88-vdW": [-0.4, 0.14, 11.0, 11.2, 11.4], "RPBE": [-0.24, 0.17, 10.6, 10.9, 11.1], "bonds_at_the_saddle": "Ti–Cl 4.12 Å", "log10_prefactor": 12.4}, {"step": "TiCl4* → TiCl4(g)", "times": "6", "rev-vdW-DF2": [2.34, 2.34, -6.8, -2.7, 0.2], "r²SCAN+rVV10": [2.47, 2.47, -8.2, -3.8, -0.7], "optB88-vdW": [2.37, 2.37, -7.2, -3.0, 0.0], "RPBE": [1.07, 1.07, 6.7, 8.5, 9.7], "log10_prefactor": 17.9}, {"step": "Al(CH3)* → Al* + CH3*", "rev-vdW-DF2": [0.54, 1.08, 0.7, 2.7, 4.1], "r²SCAN+rVV10": [0.65, 1.27, -1.3, 1.1, 2.7], "optB88-vdW": [0.51, 1.08, 0.7, 2.7, 4.1], "RPBE": [0.55, 1.22, -0.8, 1.5, 3.0], "bonds_at_the_saddle": "Al–C 2.65 Å", "log10_prefactor": 12.2}, {"step": "CH3* → CH2* + H*", "times": "6", "rev-vdW-DF2": [0.15, 0.98, 3.3, 4.8, 5.8], "r²SCAN+rVV10": [0.12, 0.95, 3.6, 5.0, 6.0], "optB88-vdW": [0.17, 1.08, 2.2, 3.9, 5.1], "RPBE": [0.5, 1.29, 0.0, 2.0, 3.5], "bonds_at_the_saddle": "C–H 1.68 Å", "log10_prefactor": 13.3}, {"step": "CH2* → CH* + H*", "times": "7", "rev-vdW-DF2": [0.23, 0.62, 7.5, 8.5, 9.2], "r²SCAN+rVV10": [0.24, 0.68, 6.9, 7.9, 8.7], "optB88-vdW": [0.27, 0.65, 7.2, 8.2, 8.9], "RPBE": [0.42, 0.71, 6.6, 7.7, 8.5], "bonds_at_the_saddle": "C–H 1.67 Å", "log10_prefactor": 14.0}, {"step": "2 CH* → C2H2*", "times": "7/2", "rev-vdW-DF2": [-0.17, 0.6, 6.7, 7.8, 8.6], "r²SCAN+rVV10": [-0.13, 0.7, 5.7, 7.0, 7.9], "optB88-vdW": [-0.13, 0.57, 7.0, 8.1, 8.9], "RPBE": [-0.27, 0.48, 8.0, 8.9, 9.5], "bonds_at_the_saddle": "C–C 2.08 Å", "log10_prefactor": 13.1}, {"step": "C2H2* → C2H2(g)", "times": "7/2", "rev-vdW-DF2": [2.27, 2.27, -6.8, -2.7, 0.2], "r²SCAN+rVV10": [2.4, 2.4, -8.2, -3.8, -0.7], "optB88-vdW": [2.22, 2.22, -6.2, -2.2, 0.6], "RPBE": [1.49, 1.49, 1.6, 4.2, 6.1], "log10_prefactor": 17.3}, {"step": "2 H* → H2*", "times": "7", "note": "Its top is the highest of several saddles.", "rev-vdW-DF2": [0.25, 0.7, 6.2, 7.6, 8.6], "r²SCAN+rVV10": [0.32, 0.78, 5.4, 7.0, 8.1], "optB88-vdW": [0.21, 0.68, 6.4, 7.8, 8.8], "RPBE": [-0.02, 0.54, 7.9, 9.1, 9.9], "bonds_at_the_saddle": "H–H 0.78 Å", "log10_prefactor": 13.8}, {"step": "H2* → H2(g)", "times": "7", "rev-vdW-DF2": [0.05, 0.05, 11.3, 11.2, 11.1], "r²SCAN+rVV10": [0.05, 0.05, 11.3, 11.2, 11.2], "optB88-vdW": [0.06, 0.06, 11.1, 11.1, 11.0], "RPBE": [-0.01, 0.0, 11.9, 11.8, 11.6], "log10_prefactor": 11.7}, {"step": "1/3 Ti(s) + Al* → 1/3 Al3Ti(s)", "times": "3", "reaction_energy_eV": {"rev-vdW-DF2": -0.56, "r²SCAN+rVV10": -0.66, "optB88-vdW": -0.54, "RPBE": -0.55}}, {"step": "1/2 Al3Ti(s) → 1/2 TiAl(s) + Al*", "times": "2", "reaction_energy_eV": {"rev-vdW-DF2": 0.42, "r²SCAN+rVV10": 0.49, "optB88-vdW": 0.39, "RPBE": 0.41}}]}, {"dose": "AlCl3", "sum": "1/2 [AlCl3]2(g) → AlCl3*", "steps": [{"step": "[AlCl3]2(g) → 2 AlCl3*", "times": "1/2", "rev-vdW-DF2": [-2.87, 0.0, 4.6, 3.9, 2.5], "r²SCAN+rVV10": [-2.85, 0.0, 4.7, 4.5, 3.7], "optB88-vdW": [-2.8, 0.0, 4.7, 4.1, 2.8], "RPBE": [-1.52, 0.0, 2.6, 1.1, 0.0]}]}]}, "competing_reactions": {"fastest_steps_of_each_reactant_and_ligand": {"Ti(CH3)Cl3*": [{"step": "Ti(CH3)Cl3* + AlCl2* → Ti(CH3)Cl2* + AlCl3*", "rev-vdW-DF2": [0.19, 0.37, 8.7, 9.4, 9.8], "r²SCAN+rVV10": [0.06, 0.3, 9.4, 10.0, 10.4], "optB88-vdW": [0.17, 0.35, 8.8, 9.5, 9.9], "RPBE": [0.09, 0.42, 8.1, 8.9, 9.4], "bonds_at_the_saddle": "Ti–Cl 3.45 Å, Cl–Al 2.30 Å", "log10_prefactor": 12.6}, {"step": "Ti(CH3)Cl3* → Ti(CH3)Cl2* + Cl*", "values": "as above"}, {"step": "Ti(CH3)Cl3* → TiCl3* + CH3*", "values": "as above"}, {"step": "Ti(CH3)Cl3* → Ti(CH3)Cl3(g)", "rev-vdW-DF2": [2.25, 2.25, -4.4, -0.4, 2.3], "r²SCAN+rVV10": [2.34, 2.34, -5.4, -1.2, 1.7], "optB88-vdW": [2.25, 2.25, -4.5, -0.5, 2.3], "RPBE": [0.92, 0.92, 9.7, 11.2, 12.3], "log10_prefactor": 19.3}], "AlCl3*": [{"step": "AlCl3* → AlCl2* + Cl*", "values": "as above"}, {"step": "Ti(CH3)Cl3* + AlCl3* → AlCl4* + Ti(CH3)Cl2*", "note": "In DFT further bonds parted beyond its top.", "rev-vdW-DF2": [0.72, 0.83, 4.0, 5.6, 6.6], "r²SCAN+rVV10": [0.66, 0.92, 3.1, 4.8, 5.9], "optB88-vdW": [0.73, 0.84, 3.9, 5.4, 6.5], "RPBE": [0.72, 0.97, 2.5, 4.3, 5.6], "bonds_at_the_saddle": "Ti–Cl 3.43 Å, Cl–Al 2.36 Å", "log10_prefactor": 12.8}, {"step": "AlCl3* → AlCl3(g)", "rev-vdW-DF2": [2.06, 2.06, -4.8, -1.2, 1.4], "r²SCAN+rVV10": [2.14, 2.14, -5.7, -1.9, 0.8], "optB88-vdW": [2.05, 2.05, -4.6, -1.0, 1.5], "RPBE": [1.22, 1.22, 4.2, 6.3, 7.7], "log10_prefactor": 17.0}], "H2*": [{"step": "H2* → H2(g)", "values": "as above"}, {"step": "H2* → 2 H*", "note": "Its top is the highest of several saddles.", "rev-vdW-DF2": [-0.25, 0.45, 5.3, 6.2, 6.7], "r²SCAN+rVV10": [-0.32, 0.46, 5.3, 6.2, 6.7], "optB88-vdW": [-0.21, 0.47, 5.2, 6.0, 6.6], "RPBE": [0.02, 0.55, 4.3, 5.3, 6.0], "bonds_at_the_saddle": "H–H 0.78 Å", "log10_prefactor": 10.2}, {"step": "H2* + Cl* → HCl* + H*", "note": "Its top is the highest of several saddles.", "rev-vdW-DF2": [1.07, 1.28, -3.1, -0.9, 0.6], "r²SCAN+rVV10": [1.09, 1.31, -3.4, -1.2, 0.4], "optB88-vdW": [1.15, 1.38, -4.1, -1.8, -0.1], "RPBE": [1.1, 1.41, -4.5, -2.1, -0.4], "bonds_at_the_saddle": "H–H 1.30 Å, H–Cl 1.42 Å", "log10_prefactor": 10.3}], "CH3*": [{"step": "CH3* → CH2* + H*", "values": "as above"}, {"step": "CH3* → CH3(g)", "rev-vdW-DF2": [1.94, 1.94, -4.3, -0.9, 1.4], "r²SCAN+rVV10": [1.76, 1.76, -2.4, 0.7, 2.8], "optB88-vdW": [1.95, 1.95, -4.4, -1.0, 1.3], "RPBE": [1.61, 1.61, -0.8, 2.0, 3.9], "log10_prefactor": 16.1}]}, "the_precursor_alone": {"gases_given_off_less_taken_up_per_nm2": {"Ti(CH3)Cl3(g)": -1200, "H2(g)": 1200, "TiCl4(g)": 900, "C2H2(g)": 600, "TiCl3(g)": 43, "CH3(g)": 28, "CH4(g)": 1.5}, "left_on_each_nm2": {"C*": 10, "C2*": 0.43, "Ti*": 0.25}, "one_of_its_routes": "Ti(CH3)Cl3(g) → 1/4 Ti(s) + 3/4 TiCl4(g) + 1/2 C2H2(g) + H2(g)", "steps": [{"step": "Ti(CH3)Cl3(g) → Ti(CH3)Cl3*", "values": "as above"}, {"step": "Ti(CH3)Cl3* → Ti(CH3)Cl2* + Cl*", "times": "1/4", "values": "as above"}, {"step": "Ti(CH3)Cl3* → TiCl3* + CH3*", "times": "3/4", "values": "as above"}, {"step": "Ti(CH3)Cl2* → TiCl2* + CH3*", "times": "1/4", "rev-vdW-DF2": [0.28, 0.53, 8.1, 9.1, 9.8], "r²SCAN+rVV10": [0.35, 0.56, 7.8, 8.8, 9.6], "optB88-vdW": [0.24, 0.52, 8.2, 9.1, 9.8], "RPBE": [0.08, 0.44, 9.1, 9.9, 10.4], "bonds_at_the_saddle": "Ti–C 3.67 Å", "log10_prefactor": 13.7}, {"step": "TiCl2* → TiCl* + Cl*", "times": "1/4", "rev-vdW-DF2": [0.64, 0.84, 4.1, 5.6, 6.7], "r²SCAN+rVV10": [0.57, 0.79, 4.5, 6.0, 7.0], "optB88-vdW": [0.64, 0.84, 4.1, 5.6, 6.7], "RPBE": [0.4, 0.66, 5.9, 7.2, 8.0], "bonds_at_the_saddle": "Ti–Cl 3.15 Å", "log10_prefactor": 13.0}, {"step": "TiCl* → Ti* + Cl*", "times": "1/4", "rev-vdW-DF2": [0.92, 0.99, 1.9, 3.7, 5.0], "r²SCAN+rVV10": [1.03, 0.5, 2.6, 4.0], "optB88-vdW": [0.92, 0.97, 2.1, 3.9, 5.2], "RPBE": [1.07, 1.11, 0.6, 2.7, 4.1], "bonds_at_the_saddle": "Ti–Cl 3.93 Å", "log10_prefactor": 12.4}, {"step": "TiCl3* + Cl* → TiCl4*", "times": "3/4", "values": "as above"}, {"step": "TiCl4* → TiCl4(g)", "times": "3/4", "values": "as above"}, {"step": "CH3* → CH2* + H*", "values": "as above"}, {"step": "CH2* → CH* + H*", "values": "as above"}, {"step": "2 CH* → C2H2*", "times": "1/2", "values": "as above"}, {"step": "C2H2* → C2H2(g)", "times": "1/2", "values": "as above"}, {"step": "2 H* → H2*", "values": "as above"}, {"step": "H2* → H2(g)", "values": "as above"}, {"step": "Ti* → Ti(s)", "times": "1/4", "values": "as above"}]}, "by_thermodynamics": {"Ti(CH3)Cl3": {"reaction": "Al3Ti(s) + Ti(CH3)Cl3(g) → TiAl2(s) + TiC(s) + 1/2 [AlCl3]2(g) + 3/2 H2(g)", "electronic energy, and free energy at 200, 300 and 400 °C with each gas at 1 bar, in eV": {"rev-vdW-DF2": [-1.29, -1.84, -1.91, -1.98], "r²SCAN+rVV10": [-1.25, -1.8, -1.87, -1.94], "optB88-vdW": [-1.38, -1.94, -2.0, -2.07], "RPBE": [-0.56, -1.11, -1.18, -1.24]}}, "AlCl3": {"reaction": "AlCl3(g) → 1/2 [AlCl3]2(g)", "electronic energy, and free energy at 200, 300 and 400 °C with each gas at 1 bar, in eV": {"rev-vdW-DF2": [-0.63, -0.22, -0.14, -0.06], "r²SCAN+rVV10": [-0.72, -0.3, -0.23, -0.15], "optB88-vdW": [-0.65, -0.24, -0.16, -0.08], "RPBE": [-0.46, -0.05, 0.03, 0.11]}}, "H2": "none"}, "decomposition_in_the_gas": {"method": "Single points in Gaussian bases in our DFT code, on PBE0-D3(BJ) structures, for the single steps that a search with the learned potential OrbMol-v2 found likeliest. Saddles have transition-state theory's rates, and bonds that break without one a ceiling, from rejoining at every collision. Surfaces, chains and routes of several steps aren't counted, and can be far faster. Against 5 measured rates of silanes' and aluminium alkyls' eliminations at high pressure, the rates were off by a mean factor of 18.1 in ωB97M-V, 19.8 in PBE0-D3(BJ) and 86.0 in r²SCAN-D4. So ωB97M-V missed our pass mark (tenfold, with differences under 50% off and 85% right in sign). No transition metal's rate was checked, nor the slowing at low pressure. These rates aren't in the simulation.", "Ti(CH3)Cl3": {"fastest_at_400_°C": "Ti(CH3)Cl3 → TiCl3 + CH3", "log10 of a ceiling on the calculated channels' forward rate per second at 200, 300 and 400 °C": {"ωB97M-V": [-5.4, -1.9, 0.3], "PBE0-D3(BJ)": [-5.9, -2.3, 0.0], "r²SCAN-D4": [-7.2, -3.2, -0.7], "ωB97M(2)": [-7.0, -3.1, -0.6], "CCSD(T)": [-7.2, -3.2, -0.7]}}, "AlCl3": {"fastest_at_400_°C": "AlCl3 → AlCl2 + Cl", "doubts": ["Some of these results are doubtful; see the notes after them."], "log10 of a ceiling on the calculated channels' forward rate per second at 200, 300 and 400 °C": {"ωB97M-V": [-40.4, -30.4, -24.0], "PBE0-D3(BJ)": [-38.6, -28.8, -22.6], "r²SCAN-D4": [-38.8, -29.1, -22.9], "ωB97M(2)": [-39.3, -29.6, -23.4], "CCSD(T)": [-39.3, -29.6, -23.4]}, "notes_on_the_results": {"doubts": ["The splitting of Al2Cl6 isn't counted as decomposition. The total lacks their reactions with each other, and the oligomers' own channels."]}}, "H2": {"fastest_at_400_°C": "H2 → 2 H", "log10 of a ceiling on the calculated channels' forward rate per second at 200, 300 and 400 °C": {"ωB97M-V": [-39.8, -31.6, -25.8], "PBE0-D3(BJ)": [-38.0, -30.1, -24.5], "r²SCAN-D4": [-39.4, -31.3, -25.6], "ωB97M(2)": [-39.8, -31.6, -25.8], "CCSD(T)": [-40.2, -31.9, -26.1]}}}}, "simulated_growth": {"about": "Simulated every 25 °C. Growth is the metal's atoms a nm² in the last cycle, and counts from 0.15. That deposit may then still be changing, by tenfold or more. What one reactant deposits otherwise is named at about that share, and etching is a net loss of the metal. Such rates assume an endless supply of gas. Self-limited growth needn't be saturated, since the cycle may clear the residues that stop a reactant by itself. A window is where growth is self-limited, the metal's share of the deposit is within 9 at.% of the film's, the precursor doesn't go on depositing with its residues, and no foreign solid is named. One is named only if it's favoured at the end of every dose (in unlimited growth, of the precursor's), among the elements and the incomplete set of compounds, nearly all binary, that were calculated. The face also has to hold over one atom a nm² of each of its foreign elements, even if only in whole ligands, so a solid may be favoured within a window too. Of several, the one that gains most for each of its atoms is named, though another may be more stable. All four functionals put every checked deposition from a halide, a carbonyl or RuO4 too far uphill, by about half of its enthalpy's mean size, so a lack of growth, or etching, may be false even where they agree.", "doubt": "Any metal from the precursor by itself grows at this compound face's rates, though it would soon cover the face, so such growth may be false. The precursor's carbon has no sink in the model's main runs, so any that stays shuts the face, and limits the growth by assumption. A lack of deposition by the precursor alone, or a window's upper end, is therefore no sign that it's stable. In the other limit, if its carbon can also become graphite with no barrier, which may be too easy, the precursor alone first goes on depositing at 125 °C in rev-vdW-DF2. No calculated solid limits how fast AlHCl2 can leave, so that volatility is assumed. That rate is an upper bound, and the pressure can be several powers of ten off, so any etching, onset or end of growth there is unsure. Near or below the simulated amounts of C*, DFT's layers rebuild the face or react, so their saturation is unsure, and a real face may go on reacting.", "rev-vdW-DF2": {"Ti in a cycle": [0.0052, 0.043, 0.53, 2.7, 14, 49, 110], "Al in a cycle": [0, 0.083, 0.59, 3.2, 16, 61, 140], "Ti from the precursor alone, with no sink for its carbon": [0.013, 0.028, 0.34, 4.6, 27, 100, 300], "the same if its residues can form solids": [0.027, 0.037, 0.57, 7.0, 38, 150, 460], "Ti from the precursor alone, if its residues can form solids, and its carbon graphite, with no barrier": [0.047, 1.9, 15, 110, 520, 1900, 6000], "C left in broken ligands by its first dose": [0.76, 7.3, 12, 12, 12, 11, 11], "at_150_°C_where_the_cycles_give_no_growth": {"left_on_each_nm2": {"C*": 6.2, "C2H2*": 2.2, "AlCl3*": 2.2, "AlCl2*": 0.77}, "most_limiting_step": "CH3* → CH2* + H*, in the dose and purge of Ti(CH3)Cl3. Its barrier on the bare face is 0.98 eV. Made ten times faster both ways, it raises the growth a few cycles later from 0.043 to 0.17, the most of 20 tried that pile up no residue."}}, "r²SCAN+rVV10": {"°C": [100, 150, 200, 250, 300, 350, 400], "Ti in a cycle": [0, 0.0072, 0.24, 1.6, 8.2, 37, 100], "Al in a cycle": [0, 0.015, 0.29, 2.1, 16, 74, 210], "Ti from the precursor alone, with no sink for its carbon": [0.022, 0.0059, 0.063, 2.4, 20, 91, 250], "the same if its residues can form solids": [0.024, 0.01, 0.13, 3.1, 25, 110, 400], "Ti from the precursor alone, if its residues can form solids, and its carbon graphite, with no barrier": [0.025, 0.38, 3.1, 25, 160, 720, 2500], "C left in broken ligands by its first dose": [0.22, 2.6, 9.6, 13, 13, 12, 11], "at_175_°C_where_the_cycles_give_no_growth": {"left_on_each_nm2": {"C*": 2.2, "C2H2*": 2.0, "AlCl2*": 0.8, "AlCl3*": 0.62}, "most_limiting_step": "CH2CH* + H* → C2H4*, in the dose and purge of H2. Its barrier on the bare face is 0.79 eV. Made ten times faster both ways, it raises the growth a few cycles later from 0.028 to 0.14, the most of 23 tried that pile up no residue."}}, "optB88-vdW": {"°C": [100, 150, 200, 250, 300, 350, 400], "Ti in a cycle": [0, 0.0059, 0.026, 0.051, 0.056, -1.5, -3.8], "Al in a cycle": [-0.044, 0, 0.035, 0.067, 0.028, -4.5, -11], "Ti from the precursor alone, with no sink for its carbon": [0.02, 0, 0, 0.026, 0.35, 1.4, 3.2], "the same if its residues can form solids": [0.024, 0, 0, 0.069, 0.84, 3.8, 12], "Ti from the precursor alone, if its residues can form solids, and its carbon graphite, with no barrier": [0.065, 1.2, 6.9, 54, 290, 1200, 3800], "where_the_film_loses_almost_only_Al,_which_can't_last": "100 to 125 °C", "C left in broken ligands by its first dose": [0.14, 4.5, 12, 12, 12, 12, 12], "at_300_°C_where_the_cycles_give_no_growth": {"left_on_each_nm2": {"C*": 12, "C2*": 0.065}, "most_limiting_step": "C2H2* → C2H2(g), in the dose and purge of Ti(CH3)Cl3. Its barrier on the bare face is 2.22 eV. Made ten times faster both ways, it raises the growth a few cycles later from 0.056 to 7.8, the most of 22 tried that pile up no residue."}}, "RPBE": {"°C": [100, 150, 200, 250, 300, 350, 400], "Ti in a cycle": [0.014, 0.2, 1.3, 5.1, 2.6, -3.8, -3.8], "Al in a cycle": [0.03, 0.41, 3.2, 14, 7.5, -11, -11], "Ti from the precursor alone, with no sink for its carbon": [0.015, 0.41, 3.4, 18, 47, 76, 68], "the same if its residues can form solids": [0.011, 0.47, 4.4, 18, 70, 220, 510], "Ti from the precursor alone, if its residues can form solids, and its carbon graphite, with no barrier": [0.011, 0.5, 4.5, 19, 67, 210, 480], "still_changing_in_the_last_cycle": "100 °C", "C left in broken ligands by its first dose": [0.14, 0.48, 0.077, 0.18, 0.34, 0.15, 0.11], "at_125_°C_where_the_cycles_give_no_growth": {"left_on_each_nm2": {"C2*": 2.5, "C*": 0.75, "CH2C*": 0.081}, "most_limiting_step": "C2H2* → C2H2(g), in the dose and purge of Ti(CH3)Cl3. Its barrier on the bare face is 1.49 eV. Made ten times faster both ways, it raises the growth a few cycles later from 0.045 to 0.069, the most of 15 tried that pile up no residue."}}, "rev-vdW-DF2, if every adsorbate crowds every other": {"50 °C": "no growth of Al3Ti", "75 to 175 °C": "no growth of Al3Ti, with solid TiC favoured", "200 to 325 °C": "unlimited growth, off the film's composition, with solid TiC favoured", "350 to 375 °C": "unlimited growth, with solid TiC favoured", "400 to 475 °C": "unlimited growth, with solid TiC favoured; the precursor by itself deposits more if its residues can form TiC", "500 to 600 °C": "etching, with solid C favoured; a dose converts or removes nearly all of the main solid within reach, so the amounts may depend on that assumed depth; the precursor by itself deposits more if its residues can form TiC", "625 to 650 °C": "etching; a dose converts or removes nearly all of the main solid within reach, so the amounts may depend on that assumed depth; the precursor by itself deposits more if its residues can form TiC"}, "rev-vdW-DF2, if a metal atom can join or leave the film with one halogen, as at a kink": {"50 to 125 °C": "no growth of Al3Ti, with solid TiC favoured", "150 °C": "no growth of Al3Ti, with solid TiC favoured; a dose converts or removes nearly all of the main solid within reach, so the amounts may depend on that assumed depth", "175 °C": "unlimited growth, with solid TiC favoured; a dose converts or removes nearly all of the main solid within reach, so the amounts may depend on that assumed depth; the precursor by itself deposits more if its residues can form TiC", "200 to 350 °C": "unlimited growth, with solid TiC favoured; the precursor by itself deposits more if its residues can form TiC", "375 to 600 °C": "etching, with solid C favoured; a dose converts or removes nearly all of the main solid within reach, so the amounts may depend on that assumed depth; the precursor by itself deposits more if its residues can form TiC", "625 to 650 °C": "etching; a dose converts or removes nearly all of the main solid within reach, so the amounts may depend on that assumed depth; the precursor by itself deposits more if its residues can form TiC"}}, "one_simulated_cycle": {"about": "Cycle 18 of rev-vdW-DF2's simulation at 175 °C, on each nm². Only the largest amounts are given.", "doses": [{"dose": "Ti(CH3)Cl3", "gases_given_off_less_taken_up": {"Ti(CH3)Cl3(g)": -6.4, "TiCl4(g)": 6.1, "H2(g)": 5.0, "C2H2(g)": 0.72, "CH4(g)": 0.18, "Al(CH3)Cl2(g)": 0.15, "C2H4(g)": 0.011}, "left_after_its_purge": {"C*": 10, "Al(CH3)*": 1.6, "Al(CH3)Cl*": 0.88, "C2H2*": 0.79, "CH2C*": 0.16, "CHC*": 0.063}, "change_in_solids": {"TiAl(s)": 1.0, "TiAl2(s)": -0.67}}, {"dose": "AlCl3", "gases_given_off_less_taken_up": {"Al(CH3)Cl2(g)": 2.5, "[AlCl3]2(g)": -2.3, "H2(g)": 0.57, "AlHCl2(g)": 0.36, "C2H2(g)": 0.2, "AlCl3(g)": -0.028}, "left_after_its_purge": {"C*": 12, "AlCl3*": 2.6, "AlCl2*": 0.69}, "change_in_solids": {"TiAl(s)": -0.97, "TiAl2(s)": 0.96}}, {"dose": "H2", "gases_given_off_less_taken_up": {"H2(g)": -3.6, "Al(CH3)Cl2(g)": 1.3, "C2H2(g)": 0.16, "C2H4(g)": 0.059}, "left_after_its_purge": {"C*": 7.0, "AlCl3*": 1.6, "C2H2*": 1.1, "AlCl2*": 0.7, "CH2C*": 0.22, "Cl*": 0.13}, "change_in_solids": {"TiAl2(s)": -0.23, "TiAl(s)": 0.16}}]}, "simulated_window_up_to_400_°C": {"rev-vdW-DF2": "none", "r²SCAN+rVV10": "none", "optB88-vdW": "none", "RPBE": "none", "agreement": "No functional has one.", "rev-vdW-DF2, if every adsorbate crowds every other": "none", "rev-vdW-DF2, if a metal atom can join or leave the film with one halogen, as at a kink": "none"}}